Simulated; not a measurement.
{"formula": "Sr2CoPtN", "space_group": "P4/mmm", "property": "relaxed structure and formation energy", "method": {"name": "r²SCAN", "program": "our DFT code", "known_error": "On magnetic metals in our tests, it missed measured formation enthalpies by 0.08 eV per atom and volumes by 2% on average. Its competing phases and elements may have used any of our builds. Put on one zero, their energies agreed within 0.13 meV per atom in nine of ten, but about one magnetic run in fifty ended in another state."}, "notes": ["A learned potential took the relaxation's first steps, and DFT finished it. No distortion of lower symmetry was looked for, except any that an order of spins or orbitals brings, so the crystal may be unstable against one.", "The hull is built from a list of measured and predicted phases of these elements, in the same method. Most of those were relaxed by a learned potential and then loosely by DFT, which in a few left the potential's cell as it was.", "In our tests the cohesive energies of 22 transition metals missed by 0.4 eV per atom on average, and a compound carries its elements' errors in proportion.", "Our list of phases has no other structure of this formula, so none was compared.", "r²SCAN can give a metal moments that are too large, or that the real one lacks, and can choose the wrong order."], "caution": "Some of these results are doubtful; see the notes after them.", "structure": {"cell": {"a": 5.331, "c": 3.557}, "sites": [["Sr", "2e", 0, 0.5, 0.5], ["Co", "1a", 0, 0, 0], ["Pt", "1c", 0.5, 0.5, 0], ["N", "1b", 0, 0, 0.5]], "relaxed_in": "r²SCAN", "before_relaxation": {"source": "a calculated one from the Alexandria database", "space_group": "P4/mmm", "cell": {"a": 5.392, "c": 3.518}, "sites": [["Sr", "2e", 0, 0.5, 0.5], ["Co", "1a", 0, 0, 0], ["Pt", "1c", 0.5, 0.5, 0], ["N", "1b", 0, 0, 0.5]]}}, "values": {"formation_energy_eV_per_atom": -0.666, "energy_above_hull_meV_per_atom": 52, "cohesive_energy_eV_per_atom": 4.42, "band_gap_eV": 0.0, "states_at_fermi_level_per_eV_per_atom": 0.03, "unenhanced_sommerfeld_coefficient_mJ_per_K2_per_mol_of_atoms": 0.08, "density_g_per_cm3": 7.28, "volume_Å3_per_atom": 20.21, "magnetic_order": "antiferromagnetic", "kind_of_order_is_decided_in_this_method": true, "net_moment_μB_per_formula_unit": 0.0, "formation_energy_with_spin_orbit_eV_per_atom": -0.633, "band_gap_with_spin_orbit_eV": 0.0, "states_at_fermi_level_with_spin_orbit_per_eV_per_atom": null, "dimensions_of_bonding": 3, "is_polar": false, "nearest_neighbours_Å": {"Co–N": 1.78, "Sr–N": 2.67, "Sr–Pt": 3.2}, "neighbours": {"Sr": "2 N at 2.67 Å (180° apart), 4 Co at 3.20 Å and 4 Pt at 3.20 Å", "Co": "2 N at 1.78 Å (180° apart) and 8 Sr at 3.20 Å", "Pt": "8 Sr at 3.20 Å and 2 Pt at 3.56 Å", "N": "2 Co at 1.78 Å (180° apart) and 4 Sr at 2.67 Å [NCo₂Sr₄ octahedron]"}, "shortest_distances_of_other_pairs_Å": {"Sr–Sr": 3.56, "Co–Co": 3.56, "Co–Pt": 3.77}, "lowest_mixture_of_other_formulas": [{"formula": "SrCoN", "space_group": "P4/mmm", "share_of_atoms": 0.6, "formation_energy_eV_per_atom": -0.595, "structure_is_from": "our own calculations"}, {"formula": "SrPt", "space_group": "P6_3/mmc", "share_of_atoms": 0.4, "formation_energy_eV_per_atom": -0.902, "structure_is_by_analogy": true}], "energy_above_that_mixture_meV_per_atom": 52}, "notes_on_the_results": {"notes": ["The values with spin–orbit coupling rest on a further run, with no atom moved and the spins started along c. All the others leave it out. In our tests on six compounds, our DFT code and VASP differed by 0.01 eV per atom on average in the coupling's effect on the formation energy. The states vary steeply with energy near the Fermi level, so their average can be far from the density at that level itself.", "The states at the Fermi level are averaged over about 0.1 eV. Its bands overlap so little that this average may be what gives it most of them, so they and the Sommerfeld coefficient are only rough.", "The formation energy is relative to fcc Sr (ferromagnetic in r²SCAN, unlike the real metal; the moments lower that metal by about 8 meV per Sr atom), ferromagnetic fcc Co (lower in r²SCAN than its usual form), fcc Pt and N₂ molecules.", "It has no gap, as the valence and conduction bands overlap, by at least 0.04 eV.", "With spin–orbit coupling it has no gap, as the valence and conduction bands overlap by at least 0.05 eV. Without it there is none, as they overlap by at least 0.04 eV. The two overlaps come from different k-points, so a change in them needn't all be the coupling's.", "Its bands, in r²SCAN, touch or overlap only slightly, and that functional can close a real gap."]}, "run_times": {"relaxation_and_ground_state": ["The learned potential PET-OMat, first guess at the structure, which DFT may not use (5 atoms): 10 s on 4 vCPUs (AMD EPYC).", "Our DFT code, r²SCAN single point, 22 runs: from 5 s (5 atoms, 320 k-points, light settings) to 28 s (10 atoms, 160 k-points, spin-polarised, light settings) on 4 vCPUs (AMD EPYC), summing to 5.3 min.", "Our DFT code, r²SCAN single point, 4 runs (spin-polarised): from 12 s (10 atoms, 504 k-points) to 18 s (20 atoms, 100 k-points, light settings) on 16 vCPUs (AMD EPYC), summing to 60 s.", "Our DFT code, r²SCAN relaxation, 3 runs (5 atoms, 350 k-points, spin-polarised): from 17 s (5 steps) to 19 s (6 steps) on 4 vCPUs (AMD EPYC), summing to 53 s.", "Our DFT code, r²SCAN relaxation, 2 runs (spin-polarised): 19 s (10 atoms, 192 k-points, 5 steps) and 23 s (20 atoms, 100 k-points, 6 steps) on 16 vCPUs (AMD EPYC).", "Our DFT code, r²SCAN single point with band energies, 4 runs (10 atoms, 504 k-points, spin-polarised): from 10 s (bands at 18 k-points) to 33 s (bands at 598 k-points) on 16 vCPUs (AMD EPYC), summing to 82 s.", "Our DFT code, r²SCAN single point with density of states (10 atoms, 90 k-points, 720-point k-mesh for the density of states, spin-polarised): 13 s on 16 vCPUs (AMD EPYC).", "Our DFT code, r²SCAN+SOC single point with density of states (10 atoms, 90 k-points, 720-point k-mesh for the density of states): 46 s on 16 vCPUs (AMD EPYC).", "Our DFT code, r²SCAN+SOC single point with band energies (10 atoms, 90 k-points, bands at 12 k-points): 19 s on 16 vCPUs (AMD EPYC).", "Together these used 95 vCPU-minutes."]}}